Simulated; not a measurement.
{"formula": "Cs4PbBr6", "space_group": "R-3c", "property": "relaxed structure and ground state", "method": {"name": "PBE", "program": "VASP 6.6.1", "in_general": "The crystal is relaxed with density functional theory in VASP, a plane-wave PAW code, using PBE, a GGA functional, with spin. DFT starts from a learned potential's guess (PET-MAD or PET-OMat) where that lies near the starting structure, and from the starting structure too where the guess goes far. A few collinear magnetic orders are tried wherever a moment survives, and the relaxation keeps the starting symmetry unless such an order lowers it. All this is at 0 K, for perfectly ordered crystals, without zero-point energy, spin–orbit coupling, a Hubbard U or long-range dispersion forces. VASP gives the energies, forces and stresses, and our own optimiser moves the atoms and the cell, with the stress corrected for the finite cutoff.", "caveats": ["Spin–orbit coupling, which is left out, may narrow this gap. In our tests on 186 insulators with lead, pooled over methods from PBE and r²SCAN to hybrids and G₀W₀, it took 0.3 eV off the gap in the median, and up to 1.4."]}, "values": {"volume_Å3_per_atom": 45.59, "density_g_per_cm3": 4.03, "formation_energy_eV_per_atom": -1.605, "band_gap_eV": 3.91, "least_direct_gap_eV": 3.91, "magnetic_order": "none"}, "structure": {"cell": {"a": 14.065, "c": 17.563}, "sites": [["Cs", "6a", 0, 0, 0.25], ["Cs", "18e", 0.3759, 0, 0.25], ["Pb", "6b", 0, 0, 0], ["Br", "36f", 0.0293, 0.1908, 0.3987]], "relaxed_in": "PBE", "starting_structure": "a measured one from the Crystallography Open Database", "before_relaxation": {"space_group": "R-3c", "cell": {"a": 13.722, "c": 17.299}, "sites": [["Cs", "6a", 0, 0, 0.25], ["Cs", "18e", 0.3751, 0, 0.25], ["Pb", "6b", 0, 0, 0], ["Br", "36f", 0.029, 0.1926, 0.3985]]}}, "measured": ["Measured at an unlisted temperature: a = 13.722 Å and c = 17.299 Å (Chemistry of Materials, 2017; COD 4002857). The relaxed volume is 6.7% larger. In the measured cell, the relaxed fractional coordinates put every atom within 0.03 Å of its measured place."], "notes_on_the_results": {"notes": ["Relaxed Cs₄PbBr₆: space group R-3c, 22 atoms in the primitive cell, 45.59 Å³ per atom, 4.03 g/cm³", "Neighbours: Cs1 has 6 Br at 3.62 Å [distorted CsBr₆ trigonal prism]. Cs2 has 8 Br at 3.77 to 3.91 Å. Pb has 6 Br at 3.07 Å [PbBr₆ octahedron]. Br has 1 Pb at 3.07 Å and 5 Cs at 3.62 to 3.91 Å.", "Formation energy: −1.605 eV per atom, from bcc Cs (space group Im-3m), fcc Pb (space group Fm-3m) and solid Br₂ (space group Cmce).", "Magnetism: no moments survive from a start with parallel spins.", "Band gap (PBE): 3.91 eV, direct, at Γ. The valence bands are as high at the zone-boundary point k = (0, 0, 1.5), to within 0.01 eV. Spin–orbit coupling, which is left out, may narrow this gap. In our tests on 186 insulators with lead, pooled over methods from PBE and r²SCAN to hybrids and G₀W₀, it took 0.3 eV off the gap in the median, and up to 1.4. Here k is in the reciprocal axes of the conventional cell."]}, "run_times": {"this_calculation": ["The learned potential PET-MAD, first guess at the structure, which DFT may not use (22 atoms): 13 s on 4 vCPUs (AMD EPYC).", "VASP, PBE single point (22 atoms, 2×2×2 k-mesh, spin-polarised, light settings): 94 s on 32 vCPUs (AMD EPYC).", "The learned potential PET-OMat, finite-difference Hessian to precondition DFT's relaxation, 2 runs (22 atoms): 11 to 12 s each on 4 vCPUs (AMD EPYC).", "VASP, PBE relaxation, 2 runs (22 atoms): 3.2 min (2×2×2 k-mesh, 4 steps) and 3.7 min (3×3×3 k-mesh, 3 steps) on 32 vCPUs.", "VASP, PBE single point with band energies (22 atoms, 3×3×3 k-mesh, bands at 30 k-points): 5.1 min on 32 vCPUs (AMD EPYC).", "Together these used 7.3 vCPU-hours."]}}